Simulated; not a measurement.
{"formula": "ZnCo(PO4)(OH)", "space_group": "P-1", "property": "relaxed structure and formation energy", "method": {"name": "r²SCAN+U (U = 2.3 eV on Co)", "program": "dft", "known_error": "On oxides and halides with a U in our tests, it missed measured formation enthalpies by 0.03 eV per atom and volumes by 1% on average. Its competing phases and elements may have used any of our builds. Put on one zero, their energies agreed within 0.13 meV per atom in nine of ten, but about one magnetic run in fifty ended in another state."}, "notes": ["A learned potential took the relaxation's first steps, and DFT finished it. No distortion of lower symmetry was looked for, except any that an order of spins or orbitals brings, so the crystal may be unstable against one.", "The hull is built from a list of measured and predicted phases of these elements, in the same method. Most of those were relaxed by a learned potential and then loosely by DFT, which in a few left the potential's cell as it was.", "The energies of the metals with a U, and of O₂, F₂ and Cl₂, each have a shift that is fitted to measured formation enthalpies.", "A label such as Co1 counts that element's sites, in the structure's order.", "Our list of phases has no other structure of this formula, so none was compared.", "Its gap is called direct or indirect in the zone of the magnetic cell, which is twice as large as the crystal's primitive cell and folds its bands.", "In our tests on oxides, the gap in r²SCAN with a U missed measured ones by 0.5 eV on average, and was about as often too wide as too narrow.", "r²SCAN+U can choose the wrong magnetic order, or give one to a crystal that really has none."], "caution": "Some of these results are doubtful; see the notes after them.", "values": {"formation_energy_eV_per_atom": -1.918, "energy_above_hull_meV_per_atom": 0, "band_gap_eV": 3.58, "gap_is_direct": true, "least_direct_gap_eV": 3.58, "density_g_per_cm3": 3.7, "volume_Å3_per_atom": 11.79, "magnetic_order": "antiferromagnetic", "kind_of_order_is_decided_in_this_method": true, "net_moment_μB_per_formula_unit": 0.0, "dimensions_of_bonding": 3, "is_polar": false, "nearest_neighbours_Å": {"H–O": 0.97, "P–O": 1.53, "Zn–O": 1.9, "Co–O": 2.07}, "neighbours": {"Zn": "4 O at 1.90 to 2.02 Å [ZnO₄, with angles of 84 to 120°]", "Co1 and Co2": "6 O at 2.07 to 2.12 Å [CoO₆ octahedron, angles 77 to 103°]", "H": "1 O at 0.97 Å, facing 1 O at 1.89 Å (O–H···O 153°)", "P": "4 O (1 at 1.53, 2 at 1.54 and 1 at 1.56 Å)", "O1": "1 H at 0.97 Å, 1 Zn at 1.90 Å and 2 Co at 2.10 and 2.11 Å", "O2 and O3": "1 P at 1.53 to 1.54 Å and 2 Co at 2.07 to 2.12 Å", "O4": "1 P at 1.54 Å and 1 Zn at 1.91 Å (P–O–Zn 128°)", "O5": "1 P at 1.56 Å and 2 Zn at 2.00 and 2.02 Å"}, "shortest_distances_of_other_pairs_Å": {"Co–Co": 2.79, "Zn–Zn": 2.98, "Zn–Co": 3.33}, "lowest_mixture_of_other_formulas": [{"formula": "Co2(PO4)(OH)", "space_group": "Pnnm", "share_of_atoms": 0.5, "formation_energy_eV_per_atom": -1.82, "structure_is_from": "the Materials Project"}, {"formula": "Zn2(PO4)(OH)", "space_group": "P-1", "share_of_atoms": 0.5, "formation_energy_eV_per_atom": -2.004, "structure_is_from": "the Materials Project"}], "energy_above_that_mixture_meV_per_atom": -6}, "structure": {"cell": {"a": 5.27, "b": 5.581, "c": 7.371, "alpha": 94.79, "beta": 100.01, "gamma": 92.91}, "sites": [["Zn", "2i", 0.3878, 0.292, 0.3655], ["Co", "1a", 0, 0, 0], ["Co", "1c", 0, 0.5, 0], ["H", "2i", 0.0922, 0.7573, 0.7196], ["P", "2i", 0.4444, 0.2019, 0.7821], ["O", "2i", 0.0523, 0.2742, 0.2179], ["O", "2i", 0.2577, 0.2501, 0.9163], ["O", "2i", 0.2737, 0.774, 0.1168], ["O", "2i", 0.379, 0.9494, 0.6784], ["O", "2i", 0.4122, 0.3902, 0.6356]], "relaxed_in": "r²SCAN+U (U = 2.3 eV on Co)", "before_relaxation": {"source": "a calculated one from the Materials Project", "space_group": "P-1", "cell": {"a": 5.242, "b": 5.544, "c": 7.379, "alpha": 94.61, "beta": 100.06, "gamma": 92.98}, "sites": [["Zn", "2i", 0.3838, 0.2933, 0.3651], ["Co", "1a", 0, 0, 0], ["Co", "1c", 0, 0.5, 0], ["H", "2i", 0.1004, 0.7614, 0.7236], ["P", "2i", 0.4439, 0.201, 0.7822], ["O", "2i", 0.0477, 0.2745, 0.2163], ["O", "2i", 0.2577, 0.2495, 0.9164], ["O", "2i", 0.2722, 0.7743, 0.1183], ["O", "2i", 0.3784, 0.947, 0.6799], ["O", "2i", 0.4108, 0.3893, 0.6355]]}}, "notes_on_the_results": {"notes": ["Through its 4 O, Zn shares an edge with 1 Zn, and corners with 2 Co and 3 P. Through its 6 O, each Co shares faces with 2 Co, and corners with 2 Zn and 4 P. Through its 4 O, P shares corners with 3 Zn and 4 Co.", "The formation energy is relative to hcp Zn, Co's fitted energy, H₂ molecules, black P (measured enthalpies usually start from red P or else from white P, which lies higher) and O₂'s fitted energy.", "The relaxed crystal is itself among the listed phases, one from the Materials Project, and the Materials Project or the COD lists a sample in its space group.", "Occupations of the d shells' natural orbitals, out of 1 for each spin, with U = 2.3 eV on Co: Co1, majority 1.00 × 4, 0.99 and minority 1.00, 0.99, 0.12, 0.10, 0.03; Co2, majority 1.00 × 4, 0.99 and minority 1.00, 0.99, 0.11, 0.09, 0.03.", "The electrons with a U may settle in several states, and this is the lowest that a search found in this cell."]}, "run_times": {"relaxation_and_ground_state": ["r²SCAN+U single point, 24 runs (spin-polarised): from 8 s (18 atoms, 48 k-points, light settings) to 43 s (36 atoms, 112 k-points) on 16 vCPUs, summing to 6.7 min.", "r²SCAN+U single point (18 atoms, 48 k-points, light settings): 16 s on 4 vCPUs (AMD EPYC).", "r²SCAN+U search for the lowest filling of the orbitals, 2 runs (spin-polarised, light settings): 53 s (18 atoms, 12 k-points) and 1.7 min (36 atoms, 8 k-points) on 4 vCPUs (AMD EPYC).", "r²SCAN+U relaxation (18 atoms, 48 k-points, spin-polarised, 7 steps): 30 s on 16 vCPUs (AMD EPYC).", "r²SCAN+U single point with band energies, 2 runs (36 atoms, 112 k-points, spin-polarised): 59 s (bands at 52 k-points) and 1.7 min (bands at 107 k-points) on 16 vCPUs (AMD EPYC).", "Together these used 2.8 vCPU-hours."]}}